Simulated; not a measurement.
{"formula": "Ca5Ti2N6", "space_group": "C2/c", "property": "relaxed structure and formation energy", "method": {"name": "r²SCAN", "program": "dft", "known_error": "On compounds other than oxides and halides in our tests, it missed measured formation enthalpies by 0.06 eV per atom and volumes by 1.6% on average. Its competing phases and elements may have used any of our builds. Put on one zero, their energies agreed within 0.13 meV per atom in nine of ten, but about one magnetic run in fifty ended in another state."}, "notes": ["A learned potential took the relaxation's first steps, and DFT finished it. No distortion of lower symmetry was looked for, except any that an order of spins or orbitals brings, so the crystal may be unstable against one.", "The hull is built from a list of measured and predicted phases of these elements, in the same method. Most of those were relaxed by a learned potential and then loosely by DFT, which in a few left the potential's cell as it was.", "In our tests the cohesive energies of 22 transition metals missed by 0.4 eV per atom on average, and a compound carries its elements' errors in proportion.", "A label such as Ca1 counts that element's sites, in the structure's order.", "The formation energy is relative to fcc Ca, ω-Ti (lower in r²SCAN than its usual form) and N₂ molecules.", "The relaxed crystal is itself among the listed phases, one from the Materials Project.", "The gap in r²SCAN is typically 20 to 30% too narrow, by our tests."], "structure": {"cell": {"a": 10.241, "b": 6.499, "c": 12.826, "beta": 103.5}, "sites": [["Ca", "4e", 0, 0.158, 0.25], ["Ca", "8f", 0.0282, 0.2439, 0.0069], ["Ca", "8f", 0.1564, 0.3526, 0.7258], ["Ti", "8f", 0.2254, 0.41, 0.4313], ["N", "8f", 0.0499, 0.4908, 0.8761], ["N", "8f", 0.1427, 0.0009, 0.6425], ["N", "8f", 0.2102, 0.1151, 0.4144]], "relaxed_in": "r²SCAN", "before_relaxation": {"source": "a calculated one from the Materials Project", "space_group": "C2/c", "cell": {"a": 10.306, "b": 6.554, "c": 12.896, "beta": 103.6}, "sites": [["Ca", "4e", 0, 0.1579, 0.25], ["Ca", "8f", 0.0281, 0.2448, 0.0073], ["Ca", "8f", 0.1565, 0.3523, 0.7257], ["Ti", "8f", 0.2256, 0.4105, 0.4316], ["N", "8f", 0.0498, 0.4897, 0.8762], ["N", "8f", 0.1424, 0.0004, 0.6426], ["N", "8f", 0.2102, 0.1165, 0.4139]]}}, "values": {"formation_energy_eV_per_atom": -1.372, "energy_above_hull_meV_per_atom": 71, "cohesive_energy_eV_per_atom": 5.1, "band_gap_eV": 2.19, "gap_is_direct": false, "least_direct_gap_eV": 2.21, "density_g_per_cm3": 3.04, "volume_Å3_per_atom": 15.96, "magnetic_order": "none", "dimensions_of_bonding": 3, "is_polar": false, "nearest_neighbours_Å": {"Ti–N": 1.88, "Ca–N": 2.37}, "neighbours": {"Ca1": "6 N (2 at 2.46, 2 at 2.65 and 2 at 2.78 Å) [distorted CaN₆ trigonal prism]", "Ca2": "5 N at 2.37 to 2.97 Å [2 more N at 3.32 to 3.37 Å]", "Ca3": "5 N at 2.39 to 2.59 Å", "Ti": "4 N at 1.88 to 1.94 Å and 1 Ti at 2.70 Å [TiN₄, with angles of 92 to 119°]", "N1 and N2": "1 Ti at 1.88 to 1.91 Å and 5 Ca at 2.37 to 2.78 Å", "N3": "2 Ti at 1.93 and 1.94 Å (88° apart) and 3 Ca (1 at 2.51, 1 at 2.65 and 1 at 2.97 Å)"}, "shortest_distances_of_other_pairs_Å": {"Ca–Ti": 2.99, "Ca–Ca": 3.22}, "lowest_mixture_of_other_formulas": [{"formula": "Ca4TiN4", "space_group": "P-1", "share_of_atoms": 0.692, "formation_energy_eV_per_atom": -1.355, "structure_is_from": "the Materials Project"}, {"formula": "CaTiN2", "space_group": "Pmmn", "share_of_atoms": 0.308, "formation_energy_eV_per_atom": -1.64}], "energy_above_that_mixture_meV_per_atom": 71}, "notes_on_the_results": {"notes": ["Through its 6 N, Ca1 shares faces with 2 Ca, edges with 4 Ca and 2 Ti, and corners with 6 Ca (Ca–N–Ca 97 to 159°) and 4 Ti. Through its 5 N, Ca2 shares a face with 1 Ca, edges with 3 Ca and 2 Ti, and corners with 9 Ca (Ca–N–Ca 103 to 165°) and 2 Ti. Through its 5 N, Ca3 shares edges with 4 Ca and 2 Ti, and corners with 10 Ca (Ca–N–Ca 96 to 165°) and 2 Ti. Through its 4 N, Ti shares edges with 5 Ca and 1 Ti, and corners with 6 Ca.", "Another structure of this formula, one built by analogy with a form of Ba₅Ti₂N₆, in space group P-1, lies 61 meV per atom below the crystal. That structure has a formation energy of −1.433 eV per atom and 15.0 Å³ per atom, and is listed with 26 atoms in its primitive cell. On its own mesh of k-points, that structure's gap is 2.3 eV in r²SCAN.", "No moments survive from a start with parallel spins.", "The band gap is indirect, from a point near k = (0.29, 0.01, −0.54) to Γ. At their nearest, the two edges' k-points lie 0.29 Å⁻¹ apart. The least direct gap lies at Γ. Here k is in the reciprocal axes of the conventional cell."]}, "run_times": {"relaxation_and_ground_state": ["The learned potential PET-MAD, first guess at the structure, which DFT may not use (26 atoms): 21 s on 4 vCPUs (AMD EPYC).", "r²SCAN single point, 2 runs (26 atoms): 19 s (24 k-points, spin-polarised) and 49 s (100 k-points) on 4 vCPUs (Intel Xeon).", "r²SCAN relaxation (26 atoms, 24 k-points, 6 steps): 19 s on 4 vCPUs (Intel Xeon 6975P-C).", "r²SCAN single point with band energies, 2 runs (26 atoms, 24 k-points): 29 s (bands at 17 k-points) and 41 s (bands at 65 k-points) on 4 vCPUs.", "r²SCAN single point with band energies (26 atoms, 24 k-points, bands at 52 k-points): 3 s on one H100 GPU.", "Together these used 12 vCPU-minutes and 3 s of an H100."]}}